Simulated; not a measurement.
{"formula": "Ba2HgNpS6", "space_group": "P2_1/c", "property": "magnetic ground state among collinear orders", "method": {"name": "r²SCAN+rVV10", "program": "dft", "known_error": "On compounds of Ce, Yb and the actinides in our tests, it told rightly whether a magnet has a net moment or is an antiferromagnet in 29 of 41, and gave moments to 30 of 43 that have no magnetic order."}, "notes": ["The moments are spins alone, and a site's is that within a sphere whose radius is about 0.4 of its atom's shortest bond.", "A label such as S1 counts that element's sites, in the structure's order.", "The values with spin–orbit coupling rest on a further run, with no atom moved and the spins started along c. All the others leave it out. A small change in an actinide's spin doesn't show that the coupling matters little.", "A partly filled 5f shell has several states in r²SCAN, and a calculation can end in one that is up to 0.1 eV per atom above the lowest, with another gap and another ranking of the magnetic orders.", "The moments on neptunium are the spins alone, without the orbital moment, which opposes the spin and is usually as large or larger. The real moments on neptunium, and their order, may be quite different, or they may vanish.", "The fillings of the 5f orbitals in these states weren't compared, so some of the difference between them may not be a coupling of the spins.", "r²SCAN puts the filled 5f levels of neptunium too high and the empty ones too low, so the real gap may be much wider than r²SCAN's."], "caution": "Some of these results are doubtful; see the notes after them.", "values": {"magnetic_order": "antiferromagnetic", "kind_of_order_is_decided_in_this_method": true, "net_moment_μB_per_formula_unit": 0.0, "site_moments_μB": {"Np": [1.7, -1.7], "S1": [0.1, -0.1], "S2": [0.09, -0.09], "S3": [0.03, -0.03]}, "with_spin_orbit": {"sizes_of_spin_moments_μB": {"Np": 1.51}}, "without_it_on_the_same_k_points": {"sizes_of_spin_moments_μB": {"Np": 1.7}}, "list_of_orders": [{"order": "the ground state's order (spins opposed in all of the Np–Np pairs at 7.11 Å, all at 7.17 Å and none at 7.22 Å)", "energy_meV_per_magnetic_atom": -22}, {"order": "spins opposed in all of the Np–Np pairs at 7.11 Å, none at 7.17 Å and all at 7.22 Å", "energy_meV_per_magnetic_atom": -16.8}, {"order": "spins opposed in half of the Np–Np pairs at 7.11 Å, half at 7.17 Å and none at 7.22 Å", "energy_meV_per_magnetic_atom": -12.2}, {"order": "spins opposed in half of the Np–Np pairs at 7.11 Å, half at 7.17 Å and all at 7.22 Å", "energy_meV_per_magnetic_atom": -9.8}, {"order": "parallel spins", "energy_meV_per_magnetic_atom": 0}]}, "structure": {"cell": {"a": 7.217, "b": 7.661, "c": 11.976, "beta": 126.35}, "sites": [["Ba", "4e", 0.2298, 0.0756, 0.7495], ["Hg", "2a", 0, 0, 0], ["Np", "2d", 0.5, 0, 0.5], ["S", "4e", 0.1715, 0.1786, 0.4558], ["S", "4e", 0.276, 0.7241, 0.453], ["S", "4e", 0.3366, 0.0226, 0.2409]], "relaxed_in": "r²SCAN+rVV10", "starting_structure": "a calculated one from the Alexandria database"}, "ground_state": {"method": "r²SCAN+rVV10", "program": "dft", "energy_above_hull_meV_per_atom": 119}, "notes_on_the_results": {"notes": ["By their coarse meshes of k-points, the list's energies can be several meV off.", "Spins are opposed in all of the Np–Np pairs at 7.11 Å and in all at 7.17 Å. The spins form alternating (001) layers, 4.8 Å apart. With its spins parallel, the net moment is 1.00 μB per formula unit, which counts the spin outside the spheres too.", "This is the lowest state found from seven collinear starts. The list's distances and energies, per Np, are from rougher runs with fewer k-points, on the structure relaxed from parallel spins. With the full k-points, and relaxed only where that promised a gain, this state lies 22 meV per Np below parallel spins. Relaxing this order promised next to no gain, so its structure is the one to which the parallel start relaxed. The list leaves out further states, from −8.3 up."]}}